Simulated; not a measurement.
{"formula": "BaSrCa2Cl8", "space_group": "P2/m", "property": "Bader charges", "method": {"name": "r²SCAN+rVV10, with Bader's analysis of the density", "program": "our DFT code", "known_error": "In our tests on over 100 crystals, our DFT code's and VASP's mean charges of an element differed by 0.01 e in the median, and by about 0.3 e at most, in perchlorates, where our DFT code's match a calculation with all the electrons."}, "notes": ["A Bader charge is not an oxidation state: in a salt it's usually smaller, and in an alloy it also counts how the atoms share the space.", "Our own script averages the atoms' charges, and gives any maximum of the density on a bond between two like atoms of a non-metal or metalloid to those atoms.", "The remaining notes are on the crystal's structure and ground state.", "The gap of a halide in r²SCAN+rVV10 is typically 25 to 35% too narrow, by our tests."], "caution": "The crystal's structure or ground state is in some doubt; see the notes after the results.", "values": {"mean_charges_e": {"Ba": 1.62, "Sr": 1.64, "Ca": 1.62, "Cl": -0.81}, "mean_basin_volumes_Å3": {"Ba": 27.1, "Sr": 18.8, "Ca": 13.6, "Cl": 36.1}}, "structure": {"cell": {"a": 6.534, "b": 8.723, "c": 6.458, "beta": 90.99}, "sites": [["Ba", "1a", 0, 0, 0], ["Sr", "1b", 0, 0.5, 0], ["Ca", "2l", 0.5, 0.2546, 0.5], ["Cl", "2m", 0.2726, 0, 0.6222], ["Cl", "2n", 0.2685, 0.5, 0.6422], ["Cl", "4o", 0.2633, 0.2626, 0.152]], "relaxed_in": "r²SCAN+rVV10", "starting_structure": "a calculated one from the Alexandria database"}, "ground_state": {"method": "r²SCAN+rVV10", "program": "our DFT code", "energy_above_hull_meV_per_atom": 77, "magnetic_order": "none"}, "notes_on_the_results": {"notes": ["The remaining notes are on the crystal's structure and ground state.", "The crystal's relaxation moved far from the starting structure."]}, "run_times": {"this_property": ["Our DFT code, r²SCAN+rVV10 single point with Bader charges (12 atoms, 96 k-points): 22 s on 16 vCPUs (Intel Xeon)."]}}